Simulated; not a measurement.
{"property": "capture of carriers at a defect's level", "host": "monoclinic HfO₂", "formula": "HfO2", "space_group": "P2_1/c", "defect": "an interstitial Li", "symbol": "Li_i", "level": "(0/-1)", "series": ["Capture at the levels of Li_i in monoclinic HfO₂", "Capture at the (0/-1) level of Li_i in monoclinic HfO₂, alone and with a neighbouring defect", "Capture at the (0/-1) level of interstitials in monoclinic HfO₂", "Capture at the (0/-1) level of interstitial Li, in several hosts"], "method": "Every value is calculated by DFT, and not measured, in our plane-wave PAW DFT code. Each is under its method's name: the screened hybrid HSE06; DD-r²SCAN, which is r²SCAN with a share of 1/ε∞ = 0.22 of unscreened exact exchange; the middle-range hybrid HISS; or plain r²SCAN, whose gap is too narrow. The cell has 144 sites, on r²SCAN's lattice, with one mean-value k-point and smooth cutoffs centred on 510 eV (HSE06 and HISS) and 540 eV (DD-r²SCAN and r²SCAN). Each charge's start came from a search of many sites, shapes and spins in r²SCAN and HSE06, on an earlier build. HSE06 relaxed those starts. To find two states that a downhill path joins, one charge's structure is then given the other charge and relaxed. Each method relaxed both states at those spins, and followed each along the line through the minima, with closed shells kept unpolarised. Lower electronic states were searched for at both minima's structures, and not at the other points. The points take a looser SCF tolerance than the default, which moved a test's energy by under 0.2 meV. Where the carrier leaves its orbital on the defect, the difference of the two curves is extended as a straight line. Levels have Kumagai and Oba's correction (Phys. Rev. B 89, 195205), and count from that method's own band edges. The ions beyond the cell are added, as a second vibration that a point charge displaces, to the relaxation energies, Huang–Rhys factors, light, barriers and cross-sections. Cross-sections follow Alkauskas, Yan and Van de Walle (Phys. Rev. B 90, 075202), on each method's anharmonic curves. All take HSE06's electron–phonon coupling with the bands within 26 meV of the edge, uncorrected for the cell's charge, and a point charge's Sommerfeld factor at HSE06's harmonic mean mass. That analysis is by our own code. There is no spin–orbit coupling, dispersion term, vibrational entropy or narrowing of the gap by vibrations.", "lab_check": {"result": "This kind missed most of the marks that were set before it was compared with measurements. Only its levels passed. The figures are HSE06's, mostly for Si, Ge and GaN, and no gate oxide or silicon nitride was checked.", "levels": "Passed in HSE06 and DD-r²SCAN, and missed in the other two. 55 of 57 were found, and missed by 0.13 eV on average (10% of the gap), and by up to 0.67. DD-r²SCAN's missed by 0.13, HISS's by 0.18 and r²SCAN's by 0.28. Differences within a host missed by 0.14 eV, which is 90% of their mean size, though those over 0.2 eV had the right sign in 93% of pairs. The only three in oxides (Ga₂O₃ and ZnO) were all about 0.4 eV too shallow (34 to 71% of their depth). HSE06's gaps of GaN and AlN are 8% too narrow, and the other hybrids' 5 to 16% too wide. Oxides' gaps may be further off.", "relaxation_energies": "Missed. 20 were too large by 0.17 eV on average (53% of the measured mean), as an offset and not a factor, and the other hybrids' were larger still. In GaN about 0.07 eV of that comes from how the measured ones are defined. Changes within a host were good to 28%, and those over 0.1 eV had the right sign in 96% of pairs. Ten phonon energies were 37% too low, largely as they leave out the ions beyond the cell.", "light": "Missed. All 16 energies were too low, by 0.45 eV on average (17%; DD-r²SCAN's missed by 12% and HISS's by 11%) and by up to 1.3 in ZnO, though changes over 0.2 eV within a host all had the right sign. Ten widths in GaN were within 11% on average, but their order was unreliable.", "cross_sections": "Missed badly. 30 of 44 got a value. The 16 that release under three times their relaxation energy were off by a median factor of 10, and by up to 10⁵. The other 14 were off by a median factor of about 6,000, and by up to 10¹⁰ or more, nearly all too low, as were all 7 at attractive centres.", "barriers": "Missed. The cross-sections' own had a value for only 11, which missed by 0.02 eV on average, or as much as their size. Of the 16 classical barriers on the curves, 8 were under 0.1 eV, and the rest were 0.12 to 2.3 eV. So a high barrier or a small cross-section here doesn't show that the real capture is slow."}, "known_error": "A random sample, of 69 levels of 25 defects, was repeated in HSE06 in a cell about twice as large, at one k-point. In gaps over 2 eV the levels moved by 0.3% of the gap on average, the relaxation energies by 1.5% of their mean and the barriers by 5% of theirs. In narrower gaps those were 1.3%, 7% and 27%, the last mostly in a few cases. Cross-sections typically moved under twofold, but at worst by over 10⁵ (in Ge). By the later, fuller set of those repeats, about one in nine distances between the minima, and one in seven Huang–Rhys factors, moved by 10% or more. Searching 26 crossings in all coordinates changed their barriers by about 20% of their mean, and lowered 5 by over 0.1 eV. In a small cell, VASP's HSE06 repeated 172 sums of the two relaxation energies to 0.3% of their mean in the wider gaps, and to 0.5% in the narrower. In one more it ended in another electronic state, and was 55% higher. A barrier that rests on an extended curve is rough. Searching 61 defects again, with three times the random moves, found a lower state at 7 of their 183 stable charges (4%).", "definitions": "Q is the mass-weighted distance along the straight line from the higher charge's minimum (x = 0) to the lower's (x = 1). A charge's relaxation energy is its energy at the other's structure above its own minimum. Its phonon energy is from the cell's curvature along Q about that minimum, and its Huang–Rhys factor counts the phonons in its relaxation. A barrier on the curves is the least classical energy at which the two states meet, with the carrier at its band's edge. Tunnelling or a crossing off the line can make a real activation energy far lower, and a repulsive centre's field adds to it. Marcus's is (released − λ)²/4λ, for the mean relaxation energy λ, where the two are within twofold. A capture is inverted if it releases more than the final charge's relaxation energy. Light's energies are vertical ones, between the level and that band's edge. They're given where they lie in the gap and both charges keep the carrier on the defect, and don't show that it glows. A width is at half height, for a Gaussian. It takes one vibration along the line for all those in the cell, and so is narrower than they would give wherever soft and stiff ones both take part. A cross-section is for direct capture by many phonons alone, into one final structure, and is the coefficient over √(3kT/m), with the density-of-states mass. It leaves out capture through excited or hydrogen-like states, other vibrations, Auger capture and light, so a real one can be far larger. The carrier is taken to be in its band, though many oxides trap holes by themselves. A host's atom between the sites, with an empty site beside it, has sometimes just swung aside by about 1 Å, with its bonds whole. A small v is a vacancy.", "notes_with_values_in_HSE06_unless_they_name_another_method": ["In this host HSE06 traps a hole with no defect, about 0.11 eV from its band's edge. So a defect binds one only by as much as its level is deeper than that.", "Some of these results are doubtful; see the notes after them."], "band_gap_eV": {"HSE06": 5.72, "DD-r²SCAN": 6.58, "HISS": 6.58, "r²SCAN": 4.59}, "level_above_valence_band_eV": {"HSE06": 5.41, "DD-r²SCAN": 5.97, "HISS": 6.19, "r²SCAN": 4.59}, "distance_between_the_minima_u½Å": {"HSE06": 2.52, "DD-r²SCAN": 2.68, "HISS": 2.82, "r²SCAN": 2.3}, "longest_move_of_an_atom_Å": {"HSE06": 0.13, "DD-r²SCAN": 0.16, "HISS": 0.17, "r²SCAN": 0.13}, "part_of_each_relaxation_energy_from_ions_beyond_the_cell_eV": 0.28, "states": [{"charge": 0, "net_spin_μB": 1, "structure_in_HSE06": "One Li lies between the sites, with 4 O at 1.80 to 2.01 Å and 5 Hf at 2.54 to 2.79 Å.", "relaxation_energy_eV": {"HSE06": 0.87, "DD-r²SCAN": 0.91, "HISS": 0.97, "r²SCAN": 0.74}, "phonon_energy_meV": {"HSE06": 26, "DD-r²SCAN": 25, "HISS": 25, "r²SCAN": 25}, "Huang_Rhys_factor": {"HSE06": 26.0, "DD-r²SCAN": 28.0, "HISS": 31.0, "r²SCAN": 21.0}}, {"charge": -1, "net_spin_μB": 0, "structure_in_HSE06": "One Li lies between the sites, with 4 O at 1.80 to 2.10 Å and 6 Hf at 2.54 to 2.81 Å.", "relaxation_is_a_rough_one_from_an_extended_curve_in": "r²SCAN", "relaxation_energy_eV": {"HSE06": 0.7, "DD-r²SCAN": 0.76, "HISS": 0.81, "r²SCAN": 0.54}, "phonon_energy_meV": {"HSE06": 27, "DD-r²SCAN": 27, "HISS": 27, "r²SCAN": 24}, "Huang_Rhys_factor": {"HSE06": 19.0, "DD-r²SCAN": 21.0, "HISS": 23.0, "r²SCAN": 14.0}}], "electron_capture": {"reaction": "Li_i(0) + e⁻ → Li_i(-1)", "centre": "neutral", "energy_released_eV": {"HSE06": 0.31, "DD-r²SCAN": 0.61, "HISS": 0.38, "r²SCAN": -0.01}, "barrier_on_the_curves_eV": {"HSE06": 0.07, "DD-r²SCAN": 0.01, "HISS": 0.07}, "Marcus's_barrier_eV": {"HSE06": 0.07, "DD-r²SCAN": 0.02, "HISS": 0.07, "r²SCAN": 0.16}, "absorbed_light_that_frees_the_carrier_eV": {"HSE06": 1.18, "DD-r²SCAN": 1.52, "HISS": 1.35, "r²SCAN": 0.73}, "doubts_on_the_cross_section": "A value over 2.7e-14 cm² passes what s-wave scattering allows at 300 K, so it only shows that the capture is very fast.", "direct_multiphonon_cross_section_at_300_K_cm²": {"HSE06": 2.9e-15, "DD-r²SCAN": 2.9e-14, "HISS": 3.1e-15, "r²SCAN": 5.1e-17}, "its_range_among_the_hybrids_in_decades": 1.0, "in_HSE06": {"coupling_eV_per_u½Å": 0.041, "coupling_taken_at": "Li_i(-1)", "Sommerfeld_factor_at_300_K": 1.0, "coefficient_at_300_K_cm³_per_s": 2.7e-08, "cross_section_cm²": {"150 K": 2.4e-15, "450 K": 3.4e-15}, "its_activation_energy_near_300_K_eV": 0.01}}, "hole_capture": {"reaction": "Li_i(-1) + h⁺ → Li_i(0)", "centre": "attractive", "energy_released_eV": {"HSE06": 5.41, "DD-r²SCAN": 5.97, "HISS": 6.19, "r²SCAN": 4.59}, "barrier_on_the_curves_eV": {"HSE06": "over 2.5", "DD-r²SCAN": "over 2.5", "HISS": "over 2.5", "r²SCAN": "over 2.5"}, "Marcus's_barrier_eV": {"HSE06": "over 2.5", "DD-r²SCAN": "over 2.5", "HISS": "over 2.5", "r²SCAN": "over 2.5"}, "emitted_light_eV": {"HSE06": 4.54, "DD-r²SCAN": 5.06, "HISS": 5.22, "r²SCAN": 3.86}, "its_width_at_0_K_eV": {"HSE06": 0.48, "DD-r²SCAN": 0.49, "HISS": 0.5, "r²SCAN": 0.46}, "doubts_on_the_cross_section": "In HSE06 the capture releases over three times its relaxation energy, where one vibration gives far too little, and other routes usually take over. An attractive centre often captures much faster through its hydrogen-like states.", "direct_multiphonon_cross_section_at_300_K_cm²": {"HSE06": "under 1e-24", "DD-r²SCAN": "under 1e-24", "HISS": "under 1e-24", "r²SCAN": "under 1e-24"}, "in_HSE06": {"coupling_eV_per_u½Å": 0.004, "coupling_taken_at": "Li_i(-1)", "Sommerfeld_factor_at_300_K": 15.0}}, "agreement_between_methods": {"the_level_lies": {"in the gap's upper half": "HSE06, DD-r²SCAN and HISS", "outside the gap": "r²SCAN"}, "the_lower_barrier_on_the_curves_is": {"the electron's": "HSE06, DD-r²SCAN, HISS and r²SCAN"}, "the_electron's_capture_is": {"not inverted": "HSE06, DD-r²SCAN, HISS and r²SCAN"}, "the_hole's_capture_is": {"inverted": "HSE06, DD-r²SCAN, HISS and r²SCAN"}, "range_of_λ_among_the_hybrids_as_percent_of_its_mean": 12}, "atoms_in_HSE06": {"orbital_that_takes_the_carrier": "By Löwdin's projections at x = 0.5 and one k-point, which can make like atoms differ, it has 26% on Hf5 (mostly d), 19% on Hf3 (mostly d) and 17% on Hf4 (mostly d), and 6% on the half of the atoms that is furthest from the defect.", "bonds_and_near_distances_that_change_most_Å_from_0_to_-1": ["O3–Li1 1.992 → 2.105", "Hf3–Hf5 3.32 → 3.21", "Hf5–O8 2.192 → 2.277", "Hf4–O7 2.120 → 2.199", "Hf5–Li1 2.791 → 2.720", "Hf6–Li1 2.879 → 2.814", "Hf7–O6 2.103 → 2.038"], "columns": "atom | place at x = 0, in Å from the defect's middle | move to x = 1, in Å | moments at x = 0 and 1, in μB | Bader charges likewise", "nearest_atoms": ["Li1 | 0.00 0.00 0.00 | -0.02 0.00 0.07 | 0.05 0.00 | 0.84 0.83", "O1 | -0.84 -1.29 0.92 | -0.04 -0.02 0.03 | 0.03 0.00 | -1.42 -1.41", "O2 | -1.27 1.27 -0.11 | -0.01 0.01 0.01 | 0.01 0.00 | -1.42 -1.42", "O3 | 1.46 0.85 -1.05 | 0.03 0.09 0.00 | 0.03 0.00 | -1.46 -1.45", "O4 | 0.99 0.89 1.50 | -0.03 0.00 0.01 | 0.01 0.00 | -1.44 -1.44", "Hf1 | 0.44 2.50 0.17 | 0.01 0.00 -0.01 | 0.01 0.00 | 2.74 2.73", "Hf2 | -2.57 -0.21 0.65 | 0.00 0.00 0.00 | 0.01 0.00 | 2.75 2.73", "Hf3 | 2.63 -0.26 0.57 | -0.05 -0.02 -0.04 | 0.19 0.00 | 2.63 2.52", "Hf4 | 0.92 -0.67 -2.50 | 0.01 0.00 0.10 | 0.10 0.00 | 2.69 2.48", "O5 | -0.29 -2.14 -1.74 | 0.03 -0.10 -0.08 | 0.02 0.00 | -1.39 -1.37", "Hf5 | 0.48 -2.75 0.12 | 0.01 0.07 -0.06 | 0.27 0.00 | 2.55 2.24", "Hf6 | -0.04 -0.65 2.81 | -0.01 -0.01 0.00 | 0.01 0.00 | 2.76 2.76", "O6 | 2.17 -1.74 -0.91 | 0.13 -0.03 -0.02 | 0.06 0.00 | -1.47 -1.43", "O7 | 0.12 -1.31 -4.35 | 0.00 0.00 0.02 | 0.00 0.00 | -1.36 -1.36", "O8 | 1.09 -4.27 1.58 | 0.01 0.01 0.00 | 0.01 0.00 | -1.41 -1.41", "Hf7 | 3.09 -3.25 -2.04 | 0.01 -0.01 -0.02 | 0.03 0.00 | 2.76 2.74"]}, "curves_in_HSE06": {"columns": "x | Q in u½Å | the cell's energy in eV above its own minimum, of Li_i(0) | of Li_i(-1). Brackets mark a point that the curve leaves out, as one charge's electrons are changing their state there or before it, and a dash one that wasn't obtained.", "points": ["-3.41 | -8.60 | 5.122 | –", "-1.17 | -2.94 | 0.401 | (0.849)", "-0.51 | -1.28 | 0.119 | (0.691)", "0.00 | 0.00 | 0.000 | 0.414", "0.25 | 0.63 | 0.034 | 0.256", "0.50 | 1.26 | 0.139 | 0.122", "0.75 | 1.89 | 0.322 | 0.032", "1.00 | 2.52 | 0.588 | 0.000", "1.53 | 3.85 | 1.438 | 0.163", "2.00 | 5.04 | 2.545 | 0.619", "2.47 | 6.24 | 4.011 | 1.414", "2.96 | 7.47 | 5.890 | 2.611"]}, "host_crystal": {"primitive_cell_Å": ["5.1136 0.0000 -0.0068", "0.0000 5.1816 0.0000", "-0.8647 0.0000 5.2237"], "supercell_matrix": [[-1, 2, -1], [1, 2, 1], [2, -1, -1]], "nearest_image_Å": 12.4, "means_over_directions_in_r²SCAN": {"optical_permittivity": 4.55, "static_permittivity": 17.6, "mean_longitudinal_optical_phonon_meV": 83}, "masses_of_one_band_and_valley_in_HSE06": {"electron": {"density_of_states": 1.6, "harmonic_mean": 1.3}, "hole": {"density_of_states": 3.1, "harmonic_mean": 2.7}}}, "notes_on_the_results": {"notes_with_values_in_HSE06_unless_they_name_another_method": ["Li_i(0) is never the lowest charge (a negative U), by at least 0.01 eV: +1 and -1 are equal at 5.43 eV from the valence band's edge.", "When the lowest Li_i(0) was given an electron, it relaxed to a state 0.18 eV above the lowest Li_i(-1).", "In r²SCAN the level lies outside the gap, so one of the two charges would give up its carrier to a band."]}, "run_times": ["HSE06 relaxation and search for lower electronic states in our DFT code, 4 runs (145 atoms): 26 to 36 s each on one H200.", "HSE06 in our DFT code: both charges' relaxations, the points of both curves, and the searches for lower electronic states (145 atoms): 235 s on one H200.", "HSE06 relaxation of the perfect supercell, and band edges in the primitive cell, in our DFT code (144 atoms): 19 s on one H200.", "HSE06 electron–phonon couplings with the band edges in our DFT code (145 atoms): 73 s on one H100.", "DD-r²SCAN in our DFT code: both charges' relaxations, the points of both curves, and the searches for lower electronic states (145 atoms): 317 s on one H200.", "DD-r²SCAN relaxation of the perfect supercell, and band edges in the primitive cell, in our DFT code (144 atoms): 17 s on one H200.", "HISS in our DFT code: both charges' relaxations, the points of both curves, and the searches for lower electronic states (145 atoms): 363 s on one H200.", "HISS relaxation of the perfect supercell, and band edges in the primitive cell, in our DFT code (144 atoms): 49 s on one H200.", "r²SCAN in our DFT code: both charges' relaxations, the points of both curves, and the searches for lower electronic states (145 atoms): 3,041 s on 32 vCPUs (Intel Xeon).", "r²SCAN relaxation of the perfect supercell, and band edges in the primitive cell, in our DFT code (144 atoms): 20 s on 32 vCPUs (AMD EPYC)."]}